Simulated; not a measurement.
{"formula": "Y4Zn2GaAl", "space_group": "R-3m", "property": "Bader charges", "method": {"name": "r²SCAN, with Bader's analysis of the density", "program": "our DFT code", "known_error": "In our tests on over 100 crystals, our DFT code's and VASP's mean charges of an element differed by 0.01 e in the median, and by about 0.3 e at most, in perchlorates, where our DFT code's match a calculation with all the electrons."}, "notes": ["A Bader charge is not an oxidation state: in a salt it's usually smaller, and in an alloy it also counts how the atoms share the space.", "Our own script averages the atoms' charges, and gives any maximum of the density on a bond between two like atoms of a non-metal or metalloid to those atoms.", "Electrons between the atoms, as in an electride, count as an atom's unless the density has a maximum there."], "values": {"mean_charges_e": {"Y": 1.44, "Zn": -1.2, "Ga": -1.81, "Al": -1.52}, "mean_basin_volumes_Å3": {"Y": 17.6, "Zn": 25.8, "Ga": 30.9, "Al": 30.2}}, "structure": {"cell": {"a": 5.054, "c": 24.806}, "sites": [["Y", "6c", 0, 0, 0.1233], ["Y", "6c", 0, 0, 0.3735], ["Zn", "6c", 0, 0, 0.2462], ["Ga", "3a", 0, 0, 0], ["Al", "3b", 0, 0, 0.5]], "relaxed_in": "r²SCAN", "starting_structure": "a calculated one from the Alexandria database"}, "ground_state": {"method": "r²SCAN", "program": "our DFT code", "energy_above_hull_meV_per_atom": 14, "magnetic_order": "none"}, "run_times": {"this_property": ["Our DFT code, r²SCAN single point with Bader charges (8 atoms, 500 k-points): 17 s on 4 vCPUs (AMD EPYC)."]}}